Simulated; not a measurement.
{"formula": "Ba3Fe2O8", "space_group": "C2/m", "property": "a calculation that gave no result", "of": {"calculation": "a search for hops corrected by DFT", "settings": {"ion": "Ba", "by": "vacancy", "directions": 1}}, "method": {"name": "a search for hops corrected by DFT, for the crystal as relaxed in r²SCAN+U (U = 2.5 eV on Fe)", "program": "UPET 0.3.1, and the DFT code"}, "notes": ["The remaining notes are on the crystal's structure and ground state.", "In our tests on oxides, the gap in r²SCAN with a U missed measured ones by 0.5 eV on average, and was about as often too wide as too narrow.", "r²SCAN+U can choose the wrong magnetic order, or give one to a crystal that really has none.", "With a U, an order of the d orbitals can distort a crystal far more than it really does."], "structure": {"cell": {"a": 9.848, "b": 5.722, "c": 7.851, "beta": 113.52}, "sites": [["Ba", "2a", 0, 0, 0], ["Ba", "4i", 0.2068, 0, 0.6219], ["Fe", "4i", 0.4074, 0, 0.2189], ["O", "4i", 0.2673, 0, 0.295], ["O", "4i", 0.3089, 0, 0.9842], ["O", "8j", 0.0257, 0.2681, 0.3084]], "relaxed_in": "r²SCAN+U (U = 2.5 eV on Fe)", "starting_structure": "a guess, made by putting other elements into another crystal's structure, and relaxing or resizing it with learned potentials"}, "ground_state": {"method": "r²SCAN+U", "program": "dft", "energy_above_hull_meV_per_atom": 106, "magnetic_order": "antiferromagnetic"}, "notes_on_the_results": {"notes": ["No barrier is given for Ba by vacancies, since two of the vacancy's supercells ended in different magnetic states, whose atoms' moments, taken in order of size, differ by up to 0.6 μB. The search ran in the learned potential PET-OMat, in a supercell of 52 atoms that repeats every 9.7 Å, with the crystal's lattice held. The vacancy is made by removing Ba²⁺, against a uniform background charge. In PET-OMat the perfect supercell is slightly unstable: relaxed from small random shifts, its atoms end up to 0.25 Å from their sites, and its energy falls by 1.0 meV per atom, or 0.05 eV in all. The hops are those of the distorted supercell, with one of each kind standing for the rest. As the potential relaxes it, without DFT, the vacancy is lowest at Ba2. It is 1.11 eV higher at Ba1. Energies are counted from the vacancy's lowest form, and the potential's values, with the same correction for the cell's size, are in brackets. Those values and all of the potential's other figures below come from structures that the potential relaxed and DFT didn't. The vacancy's hop calculated in r²SCAN+U is one from Ba2 to Ba2, of 3.72 Å, with its saddle at 0.84 eV (0.85). The potential's own energies, on structures that it relaxed and DFT didn't, give 0.85 eV. Taken as they stand, DFT's give a path along b at 0.84 eV, which includes −0.01 eV for the cell's size, from structures that the potential relaxed and DFT didn't. That figure fails a check, so it may be far off, and doesn't count as a value. In the supercell the potential has 0.86 eV for the saddle that limits its own easiest path, and on the same structures, with no atom moved, a second potential, MACE-MPA-0, has 0.86 eV.", "The remaining notes are on the crystal's structure and ground state.", "The crystal's relaxation began in space group R-3m with 13 atoms in the primitive cell, and didn't keep that symmetry."]}, "run_times": {"this_calculation": ["The learned potential PET-OMat, relaxations and nudged elastic bands for a vacancy's hops, then single points of the smaller cell in MACE-MPA-0 (51 atoms, at least 7 paths, minima and saddles relaxed again with 311 atoms): 4.7 min on 16 vCPUs (Intel Xeon).", "The learned potential PET-OMat, finite-difference Hessian to precondition DFT's steps, 2 runs (51 atoms): 21 to 22 s each on 4 vCPUs (Intel Xeon).", "r²SCAN+U single point, 19 runs (51 atoms, 9 k-points, spin-polarised, charged cell): 29 to 93 s each on 16 vCPUs (AMD EPYC), summing to 14 min.", "Together these used 5.1 vCPU-hours."]}}